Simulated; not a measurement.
{"formula": "(NH4)2FeF5·H2O", "space_group": "Pbcn", "property": "altermagnetism and spin splitting", "method": {"name": "r²SCAN+U+rVV10 (U = 2.5 eV on Fe)", "program": "dft", "known_error": "Its classing of a given order agreed with a second analysis for all 137 antiferromagnets in our tests, so it is as sure as the calculated order and structure."}, "notes": ["The remaining notes are on the crystal's structure and ground state.", "In our tests on oxides, the gap in r²SCAN with a U missed measured ones by 0.5 eV on average, and was about as often too wide as too narrow.", "r²SCAN+U+rVV10 can choose the wrong magnetic order, or give one to a crystal that really has none."], "values": {"is_altermagnet": false, "largest_spin_moment_within_a_sphere_μB": 4.06, "best_other_order_less_best_altermagnet_meV_per_magnetic_atom": -2.5}, "structure": {"cell": {"a": 10.607, "b": 8.04, "c": 7.713}, "sites": [["N", "8d", 0.1997, 0.0405, 0.0549], ["H", "8d", -0.025, 0.3788, 0.1484], ["H", "8d", 0.1156, 0.0006, 0.6067], ["H", "8d", 0.185, 0.1371, 0.9691], ["H", "8d", 0.2446, 0.0543, 0.4904], ["H", "8d", 0.2442, 0.415, 0.6531], ["Fe", "4c", 0, 0.6987, 0.25], ["O", "4c", 0, 0.4472, 0.25], ["F", "4c", 0, 0.9389, 0.25], ["F", "8d", 0.066, 0.2912, 0.5188], ["F", "8d", 0.1728, 0.3101, 0.8387]], "relaxed_in": "r²SCAN+U+rVV10 (U = 2.5 eV on Fe)", "starting_structure": "a measured one from the Crystallography Open Database"}, "ground_state": {"method": "r²SCAN+U+rVV10", "program": "dft", "energy_above_hull_meV_per_atom": 0, "magnetic_order": "antiferromagnetic"}, "notes_on_the_results": {"notes": ["In the calculated order, spins are opposed in all of the Fe–Fe pairs at 5.01 Å and in all at 6.19 Å. The real crystal's pattern can be another.", "It isn't an altermagnet, since an inversion takes one spin's atoms to the other's, which makes the two spins' bands the same at every k-point. Of the orders that were searched, the best altermagnet lies 2.5 meV per Fe higher. That compares the best order of each sort on the structure and k-points of the search's rougher runs, and so leaves out what each gains by relaxing."]}}